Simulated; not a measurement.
{"material": "amorphous SiO₂/largely crystalline HfO₂ with an oxide layer of 50% Na and 50% Ti", "family": "dipole layers between amorphous silica and largely crystalline hafnia", "design": {"dopant": "Ti", "codopant": "Na", "share": 50}, "added_cations_1e14_per_cm2": {"Na": 3.63, "Ti": 3.63}, "method": "Learned potentials made this structure. NEP89 quenched the two films, and PET-MAD relaxed them, and then, with every mass set to 25 u, melted the middle of the stack at 5000 K, held it at 3200 K for 4.5 ps, cooled it to 1400 K in 9 ps and then to 100 K, and relaxed it. r²SCAN at 500 eV (PAW, Γ point, dipole correction) then relaxed it for up to 12 steps, towards 0.12 eV/Å. Atoms tagged 0 stayed where the potentials put them, and those tagged 2 moved as one body. The undoped stacks' and crystalline oxides' values were calculated beforehand in the DFT code, with the same PAW files. A threshold shift is the vacuum step of a blank, which is the same stack with a layer of HfO₂, less this stack's.", "check_against_measurements": "This method missed its check: for six elements, differences between mean shifts were 0.32 V off, where 0.25 was allowed and predicting no change gives 0.44. That supports a large change's direction, and not its size. The other quantities are unchecked. No measured shift was compared for Na. Measured with Ti alone, in other stacks: about +0.25 V for 1 nm of its oxide (Maeng et al., Applied Physics Letters 96, 082905, 2010).", "limits": "There is no silicon channel, gate metal or fixed charge, and the layer was put at the interface by hand. The potentials have no explicit long-range electrostatics. PET-MAD's energies favour large dipoles more than r²SCAN's do, so it probably exaggerates differences between layers. The slab's free faces can set its gap. The melt's height is fixed by an assumed volume for each oxide, which the added thickness mostly repeats.", "note": "This is one small glass. Its step scatters from glass to glass by 0.6 to 1.2 V, depending on the layer, so only the mean of many is a prediction. A state's shares are as the DFT code divides it among the atoms, and another division would give other shares.", "zero_of_the_shifts": "The blank only adds HfO₂ to HfO₂, which should shift nothing, yet its vacuum step lies 0.26 ± 0.05 V from that of the stack with no layer, for an unknown cause. So the zero of these shifts is unsure by about that much, and those from the blank were mostly more negative than the measured ones.", "threshold_shift_of_all_cells_V": {"mean": -0.97, "standard_error": 0.075, "cells": 127, "mean_from_the_stack_with_no_layer": -0.704}, "r2SCAN": {"vacuum_step_hafnia_less_silica_eV": -0.785, "slab_gap_eV": 3.215, "highest_filled_state_shares": {"O": 0.93, "Si": 0.0, "Hf": 0.03, "Ti": 0.03, "Na": 0.0}, "lowest_empty_state_shares": {"O": 0.2, "Si": 0.01, "Hf": 0.05, "Ti": 0.75, "Na": 0.0}, "threshold_shift_V": -1.601, "largest_force_left_eV_per_angstrom": 0.113, "dopants": {"Na": {"effective_coordination_number": 4.43, "oxygen_bond_angstrom": 2.412, "share_of_its_oxygens_on_Si": 0.5, "share_of_its_oxygens_on_Hf": 0.7}, "Ti": {"effective_coordination_number": 4.12, "oxygen_bond_angstrom": 1.857, "share_of_its_oxygens_on_Si": 0.44, "share_of_its_oxygens_on_Hf": 0.5}}, "Si_O_Si_bridges": 40, "oxygens_on_one_Si": 16, "O_O_bonds": 0}, "structure_from_the_learned_potentials": {"cell_angstrom": [10.5, 10.5, 29.0], "elements": "O Si Si Si O O O Si O O O Si Si O Si O Si Si Si O Si O O Si O O O Si Si O O O O O Si O O Si O O Si O O O O Si O O Si O O O O Si O Si O O O Si Si O O Si O O O O O O O O Hf O O Hf O O O O Hf O O Hf Hf O Hf O O O Hf O Hf O O O O O Hf O Hf O O O Hf O O Hf O O Hf Hf O O Hf O O O O Hf Hf O O O O Hf O Hf O O Hf O O O Hf O O O Hf O Hf O O Hf O Ti Na O O O O Na O Ti O O Ti O Na Ti Na O", "tags": "111000111110010001101110010110011100010110000011001010110000011100100001212122111212211222111112212121112212111121222211221111222212112222221121111111111111111111", "positions_angstrom": [[2.193, 2.512, 15.006], [4.665, 3.898, 11.686], [6.377, 7.368, 9.399], [1.159, 3.825, 6.207], [6.919, 7.622, 6.223], [6.469, 1.469, 6.444], [10.436, 4.166, 10.144], [9.461, 3.606, 11.315], [9.33, 7.421, 15.278], [7.046, 0.592, 11.185], [4.462, 0.036, 11.305], [8.874, 3.632, 6.533], [10.361, 4.846, 8.708], [2.706, 0.273, 16.093], [3.841, 4.795, 6.011], [1.033, 4.197, 7.794], [7.846, 0.888, 7.122], [8.151, 1.211, 10.182], [4.079, 9.289, 10.331], [4.77, 3.497, 5.612], [7.29, 5.712, 11.886], [9.624, 0.573, 10.355], [0.076, 1.291, 15.344], [8.081, 8.376, 7.107], [1.217, 0.791, 8.444], [8.649, 4.845, 11.953], [1.856, 8.238, 7.625], [2.71, 9.151, 16.365], [0.501, 10.497, 9.675], [8.982, 2.022, 6.826], [10.392, 9.069, 9.077], [5.969, 4.811, 11.947], [5.45, 8.41, 10.173], [10.246, 8.243, 12.398], [2.26, 1.358, 7.341], [3.602, 4.779, 7.61], [3.718, 9.927, 8.834], [6.993, 10.104, 14.516], [2.317, 4.683, 5.419], [8.297, 2.77, 10.51], [3.15, 3.363, 16.171], [7.567, 8.204, 8.666], [1.594, 2.268, 6.192], [10.159, 4.002, 5.581], [4.715, 6.122, 5.689], [6.066, 3.047, 6.495], [2.988, 8.365, 11.032], [5.125, 2.372, 12.028], [0.318, 7.854, 8.1], [0.245, 6.421, 8.874], [1.454, 10.394, 10.928], [8.157, 9.908, 6.566], [4.48, 2.58, 16.633], [4.162, 3.597, 8.553], [10.37, 2.848, 12.396], [5.662, 0.85, 12.031], [7.372, 3.883, 5.971], [3.384, 2.216, 8.154], [7.768, 0.681, 8.707], [3.17, 9.232, 7.458], [5.41, 7.195, 6.699], [4.168, 3.917, 10.118], [7.216, 6.479, 10.441], [1.655, 0.909, 15.039], [5.585, 6.609, 8.214], [2.811, 0.039, 6.565], [1.804, 0.124, 13.635], [9.612, 7.793, 6.98], [8.996, 4.578, 7.855], [4.389, 8.449, 6.767], [5.712, 3.369, 8.067], [3.822, 8.199, 15.728], [4.121, 10.479, 23.153], [9.959, 4.092, 19.442], [5.593, 10.48, 21.768], [2.825, 10.404, 19.558], [2.828, 8.737, 23.525], [8.113, 6.978, 21.573], [5.774, 0.114, 17.86], [9.402, 8.608, 18.556], [0.112, 3.419, 14.39], [8.116, 3.479, 21.574], [6.942, 8.674, 19.954], [4.121, 3.48, 23.155], [6.705, 5.232, 22.059], [4.442, 6.759, 18.481], [8.796, 2.018, 16.271], [5.588, 6.981, 21.765], [0.022, 1.729, 23.576], [0.021, 8.731, 23.578], [5.507, 8.721, 18.555], [9.339, 6.108, 17.815], [8.14, 3.278, 19.336], [6.685, 1.936, 19.834], [1.989, 5.199, 19.806], [2.867, 10.48, 21.567], [5.269, 8.728, 23.581], [1.531, 8.803, 19.96], [9.373, 3.479, 23.156], [3.109, 9.098, 17.943], [1.454, 5.234, 22.054], [1.674, 1.635, 19.927], [1.368, 6.746, 17.836], [3.248, 4.818, 15.481], [1.458, 1.732, 22.052], [0.337, 6.983, 21.763], [2.179, 7.342, 13.5], [6.708, 1.73, 22.061], [4.708, 4.004, 18.944], [9.011, 1.808, 18.226], [1.662, 8.912, 12.473], [8.225, 7.153, 19.361], [5.593, 3.481, 21.768], [7.184, 5.253, 19.683], [1.457, 8.732, 22.051], [0.342, 10.481, 21.762], [0.019, 5.231, 23.578], [5.266, 5.231, 23.581], [5.911, 0.348, 13.536], [2.97, 3.295, 19.488], [9.371, 6.98, 23.155], [8.119, 10.474, 21.575], [4.051, 1.515, 19.193], [1.011, 5.055, 13.942], [4.59, 6.507, 13.665], [0.482, 4.819, 18.013], [2.865, 3.482, 21.571], [9.376, 10.478, 23.154], [8.079, 5.232, 23.529], [8.082, 1.732, 23.53], [10.286, 7.779, 17.027], [2.825, 5.236, 23.524], [6.848, 7.243, 17.938], [3.368, 4.317, 12.532], [6.706, 8.73, 22.058], [2.861, 6.989, 21.569], [0.34, 3.482, 21.763], [2.829, 1.733, 23.524], [4.118, 6.982, 23.154], [5.269, 1.73, 23.581], [2.714, 7.194, 19.378], [7.571, 0.609, 15.639], [8.079, 8.729, 23.531], [5.87, 5.329, 17.976], [10.306, 3.824, 16.436], [8.921, 7.957, 13.621], [2.102, 1.888, 11.908], [6.41, 8.708, 15.089], [7.545, 6.825, 13.035], [8.652, 3.273, 14.692], [4.207, 8.894, 20.04], [8.178, 5.332, 15.629], [2.225, 3.552, 17.57], [2.794, 5.635, 13.805], [1.166, 8.838, 16.061], [7.028, 3.432, 17.574], [5.573, 1.886, 18.168], [8.248, 9.626, 13.563], [8.709, 8.779, 10.702], [5.265, 7.22, 15.076], [9.261, 0.042, 19.631], [5.92, 5.787, 16.029]]}, "structure_after_r2SCAN": {"cell_angstrom": [10.5, 10.5, 29.0], "elements": "O Si Si Si O O O Si O O O Si Si O Si O Si Si Si O Si O O Si O O O Si Si O O O O O Si O O Si O O Si O O O O Si O O Si O O O O Si O Si O O O Si Si O O Si O O O O O O O O Hf O O Hf O O O O Hf O O Hf Hf O Hf O O O Hf O Hf O O O O O Hf O Hf O O O Hf O O Hf O O Hf Hf O O Hf O O O O Hf Hf O O O O Hf O Hf O O Hf O O O Hf O O O Hf O Hf O O Hf O Ti Na O O O O Na O Ti O O Ti O Na Ti Na O", "tags": "111000111110010001101110010110011100010110000011001010110000011100100001212122111212211222111112212121112212111121222211221111222212112222221121111111111111111111", "positions_angstrom": [[2.141, 2.35, 14.925], [4.65, 3.858, 11.675], [6.38, 7.361, 9.393], [1.159, 3.825, 6.207], [6.919, 7.622, 6.223], [6.469, 1.469, 6.444], [10.416, 4.175, 10.147], [9.429, 3.595, 11.299], [9.253, 7.37, 15.178], [7.05, 0.56, 11.171], [4.456, 0.007, 11.302], [8.874, 3.632, 6.533], [10.361, 4.846, 8.708], [2.525, 0.129, 16.141], [3.841, 4.795, 6.011], [1.033, 4.197, 7.794], [7.846, 0.888, 7.122], [8.151, 1.206, 10.18], [4.074, 9.265, 10.325], [4.77, 3.497, 5.612], [7.255, 5.687, 11.849], [9.631, 0.587, 10.343], [-0.025, 1.198, 15.273], [8.081, 8.376, 7.107], [1.217, 0.791, 8.444], [8.617, 4.825, 11.957], [1.856, 8.238, 7.625], [2.645, 8.986, 16.267], [0.504, 10.493, 9.676], [8.982, 2.022, 6.826], [10.392, 9.069, 9.077], [5.934, 4.793, 11.934], [5.462, 8.402, 10.175], [10.182, 8.191, 12.337], [2.26, 1.358, 7.341], [3.602, 4.779, 7.61], [3.718, 9.927, 8.834], [6.985, 10.072, 14.486], [2.317, 4.683, 5.419], [8.27, 2.771, 10.477], [3.081, 3.191, 16.091], [7.567, 8.204, 8.666], [1.594, 2.268, 6.192], [10.159, 4.002, 5.581], [4.715, 6.122, 5.689], [6.066, 3.047, 6.495], [2.984, 8.318, 11.0], [5.154, 2.345, 11.984], [0.318, 7.854, 8.1], [0.245, 6.421, 8.874], [1.453, 10.355, 10.925], [8.157, 9.908, 6.566], [4.404, 2.382, 16.536], [4.162, 3.597, 8.553], [10.327, 2.793, 12.352], [5.665, 0.819, 12.013], [7.372, 3.883, 5.971], [3.384, 2.216, 8.154], [7.768, 0.681, 8.707], [3.17, 9.232, 7.458], [5.41, 7.195, 6.699], [4.157, 3.918, 10.112], [7.208, 6.42, 10.39], [1.535, 0.772, 15.024], [5.585, 6.609, 8.214], [2.811, 0.039, 6.565], [1.754, -0.045, 13.642], [9.612, 7.793, 6.98], [8.996, 4.578, 7.855], [4.389, 8.449, 6.767], [5.712, 3.369, 8.067], [3.863, 8.172, 15.626], [3.98, 10.216, 23.018], [9.685, 4.28, 19.465], [5.452, 10.217, 21.633], [2.688, 10.153, 19.433], [2.687, 8.473, 23.39], [7.972, 6.715, 21.438], [5.617, -0.16, 17.744], [9.289, 8.392, 18.475], [0.019, 3.243, 14.37], [7.975, 3.216, 21.44], [6.816, 8.388, 19.826], [3.98, 3.216, 23.02], [6.564, 4.969, 21.924], [4.324, 6.498, 18.32], [8.572, 2.083, 16.304], [5.447, 6.717, 21.631], [-0.119, 1.466, 23.441], [-0.12, 8.467, 23.443], [5.384, 8.439, 18.435], [9.231, 5.949, 17.576], [8.047, 3.125, 19.274], [6.572, 1.717, 19.657], [1.878, 4.936, 19.678], [2.726, 10.217, 21.432], [5.128, 8.465, 23.446], [1.408, 8.551, 19.83], [9.232, 3.216, 23.021], [2.991, 8.83, 17.847], [1.313, 4.971, 21.919], [1.56, 1.39, 19.784], [1.256, 6.524, 17.743], [3.242, 4.66, 15.444], [1.317, 1.468, 21.917], [0.196, 6.719, 21.628], [2.095, 7.202, 13.431], [6.567, 1.466, 21.926], [4.63, 3.739, 18.789], [9.067, 1.756, 18.235], [1.615, 8.796, 12.435], [8.121, 6.89, 19.22], [5.452, 3.217, 21.634], [6.987, 5.03, 19.534], [1.316, 8.469, 21.916], [0.201, 10.218, 21.627], [-0.122, 4.968, 23.443], [5.125, 4.968, 23.446], [5.893, 0.324, 13.522], [2.89, 3.048, 19.357], [9.23, 6.717, 23.02], [7.978, 10.21, 21.44], [3.946, 1.255, 19.104], [0.972, 4.895, 13.989], [4.503, 6.433, 13.591], [0.357, 4.666, 17.981], [2.724, 3.219, 21.436], [9.235, 10.214, 23.02], [7.938, 4.969, 23.394], [7.941, 1.469, 23.395], [10.209, 7.616, 16.938], [2.684, 4.972, 23.39], [6.746, 7.003, 17.795], [3.328, 4.196, 12.52], [6.565, 8.467, 21.924], [2.72, 6.726, 21.434], [0.199, 3.219, 21.628], [2.688, 1.469, 23.389], [3.977, 6.718, 23.019], [5.128, 1.466, 23.446], [2.62, 6.957, 19.268], [7.479, 0.556, 15.664], [7.938, 8.466, 23.396], [5.746, 5.106, 17.786], [10.176, 3.649, 16.415], [8.844, 7.966, 13.561], [2.108, 1.812, 11.98], [6.45, 8.623, 14.964], [7.454, 6.837, 12.967], [8.56, 3.195, 14.606], [4.076, 8.603, 19.926], [8.12, 5.307, 15.474], [2.12, 3.358, 17.465], [2.714, 5.497, 13.787], [1.139, 8.578, 15.918], [7.07, 3.24, 17.387], [5.445, 1.601, 18.077], [8.269, 9.686, 13.529], [8.674, 8.836, 10.696], [5.271, 7.132, 14.948], [9.151, -0.145, 19.496], [5.866, 5.641, 15.856]]}, "run_times": ["melt and quench of 2 cells with the learned potential PET-MAD, 64 runs (162 atoms): 1,758 to 5,861 s each on 4 vCPUs (AMD EPYC, Intel Xeon).", "r²SCAN relaxation, 127 runs (162 atoms): 90 to 885 s each on 16 vCPUs (AMD EPYC, Intel Xeon).", "HSE06 single point, 4 runs (162 atoms): 445 to 780 s each on 16 vCPUs (AMD EPYC, Intel Xeon)."]}